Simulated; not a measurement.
{"series": "Ions by the loss of Cl from SnClₙ(OMe), in the gas", "what_changes": "the number of Cl ligands, n", "about": "These values are gathered from the members' own records, and the series may have further members that aren't given here. A pair of members is compared in the methods that have both. The methods disagree on it if two put it in opposite orders, each by more than any stated margin, and it's otherwise too close to tell if one is within that margin. Signs are counted likewise. A percentage is null where the mean size is within the margin. Agreement between methods doesn't show that they're right.", "quantities": [{"quantity": "the threshold at 0 K of dissociative attachment, with the electron on what is lost, in eV", "methods_and_checks": ["A threshold is the least energy that an electron has to bring for the parts at rest, with no barrier or resonance calculated, and a negative one means that the step gives out energy. Single points in PySCF, in a triple-zeta basis with diffuse functions (quadruple zeta for CCSD(T)), on ωB97X-D3(BJ) structures, with a shared spin–orbit shift and, unless the value is vertical, zero-point energy. A member may never have been made. Each ion has the lowest form that any start reached. Other isomers weren't searched for, and may lie lower. Thresholds of attachment aren't checked against measurements."], "members": [{"member": "e⁻ + SnCl(OMe) → Sn(OMe) + Cl⁻", "ωB97M-V": 0.6, "PBE0-D3(BJ)": 0.64, "r²SCAN-D4": 0.64, "B2GP-PLYP-D3(BJ)": 0.66, "CCSD(T)": 0.64}, {"member": "e⁻ + SnCl2(OMe) → SnCl(OMe) + Cl⁻", "ωB97M-V": -1.8, "PBE0-D3(BJ)": -1.65, "r²SCAN-D4": -1.58, "B2GP-PLYP-D3(BJ)": -1.83, "CCSD(T)": -1.81}, {"member": "e⁻ + SnCl3(OMe) → SnCl2(OMe) + Cl⁻", "ωB97M-V": 0.01, "PBE0-D3(BJ)": -0.02, "r²SCAN-D4": -0.1, "B2GP-PLYP-D3(BJ)": 0.02, "CCSD(T)": 0.11}], "agreement": {"margin": 0.05, "all methods": {"on_each_member's_sign": {"agree": 2, "disagree": 1}, "on_each_pair's_order": {"agree": 3, "disagree": 0}}, "PBE0-D3(BJ) against ωB97M-V": {"on_each_member's_sign": {"agree": 2, "disagree": 0, "too_close_to_tell": 1}, "on_each_pair's_order": {"agree": 3, "disagree": 0}, "mean_difference": 0.0533, "mean_absolute_difference_as_percent_of_the_mean_size": 9.1, "mean_absolute_difference_in_changes_between_members_as_percent_of_their_mean_size": 7.5}, "r²SCAN-D4 against ωB97M-V": {"on_each_member's_sign": {"agree": 2, "disagree": 0, "too_close_to_tell": 1}, "on_each_pair's_order": {"agree": 3, "disagree": 0}, "mean_difference": 0.05, "mean_absolute_difference_as_percent_of_the_mean_size": 15.4, "mean_absolute_difference_in_changes_between_members_as_percent_of_their_mean_size": 13.7}, "B2GP-PLYP-D3(BJ) against ωB97M-V": {"on_each_member's_sign": {"agree": 2, "disagree": 0, "too_close_to_tell": 1}, "on_each_pair's_order": {"agree": 3, "disagree": 0}, "mean_difference": 0.0133, "mean_absolute_difference_as_percent_of_the_mean_size": 4.1, "mean_absolute_difference_in_changes_between_members_as_percent_of_their_mean_size": 3.8}, "CCSD(T) against ωB97M-V": {"on_each_member's_sign": {"agree": 2, "disagree": 0, "too_close_to_tell": 1}, "on_each_pair's_order": {"agree": 3, "disagree": 0}, "mean_difference": 0.0433, "mean_absolute_difference_as_percent_of_the_mean_size": 6.2, "mean_absolute_difference_in_changes_between_members_as_percent_of_their_mean_size": 4.6}}}, {"quantity": "the threshold at 0 K of dissociative ionisation, in eV", "methods_and_checks": ["A threshold is the least energy that an electron has to bring for the parts at rest, with no barrier or resonance calculated, and a negative one means that the step gives out energy. Single points in PySCF, in a triple-zeta basis with diffuse functions (quadruple zeta for CCSD(T)), on ωB97X-D3(BJ) structures, with a shared spin–orbit shift and, unless the value is vertical, zero-point energy. A member may never have been made. Each ion has the lowest form that any start reached. Other isomers weren't searched for, and may lie lower. The check that follows covers only the members that are marked as within it. On 16 measured thresholds of dissociative ionisation (of halomethanes, three hydrides and three carbonyls), ωB97M-V is off by a mean of 0.25 eV (2.1%), which passes the limit of 3% that was set beforehand, as do its trends."], "members": [{"member": "e⁻ + SnCl(OMe) → Sn(OMe)⁺ + Cl + 2 e⁻", "ωB97M-V": 10.6, "PBE0-D3(BJ)": 10.62, "r²SCAN-D4": 10.69, "B2GP-PLYP-D3(BJ)": 10.51, "CCSD(T)": 10.58}, {"member": "e⁻ + SnCl2(OMe) → SnCl(OMe)⁺ + Cl + 2 e⁻", "ωB97M-V": 11.08, "PBE0-D3(BJ)": 11.05, "r²SCAN-D4": 11.17, "B2GP-PLYP-D3(BJ)": 11.09, "CCSD(T)": 11.2}, {"member": "e⁻ + SnCl3(OMe) → SnCl2(OMe)⁺ + Cl + 2 e⁻", "ωB97M-V": 11.92, "PBE0-D3(BJ)": 11.85, "r²SCAN-D4": 11.89, "B2GP-PLYP-D3(BJ)": 11.82, "CCSD(T)": 11.9}], "agreement": {"margin": 0.05, "all methods": {"on_each_member's_sign": {"agree": 3, "disagree": 0}, "on_each_pair's_order": {"agree": 3, "disagree": 0}}, "PBE0-D3(BJ) against ωB97M-V": {"on_each_member's_sign": {"agree": 3, "disagree": 0}, "on_each_pair's_order": {"agree": 3, "disagree": 0}, "mean_difference": -0.0267, "mean_absolute_difference_as_percent_of_the_mean_size": 0.4, "mean_absolute_difference_in_changes_between_members_as_percent_of_their_mean_size": 6.8}, "r²SCAN-D4 against ωB97M-V": {"on_each_member's_sign": {"agree": 3, "disagree": 0}, "on_each_pair's_order": {"agree": 3, "disagree": 0}, "mean_difference": 0.05, "mean_absolute_difference_as_percent_of_the_mean_size": 0.6, "mean_absolute_difference_in_changes_between_members_as_percent_of_their_mean_size": 9.1}, "B2GP-PLYP-D3(BJ) against ωB97M-V": {"on_each_member's_sign": {"agree": 3, "disagree": 0}, "on_each_pair's_order": {"agree": 3, "disagree": 0}, "mean_difference": -0.06, "mean_absolute_difference_as_percent_of_the_mean_size": 0.6, "mean_absolute_difference_in_changes_between_members_as_percent_of_their_mean_size": 8.3}, "CCSD(T) against ωB97M-V": {"on_each_member's_sign": {"agree": 3, "disagree": 0}, "on_each_pair's_order": {"agree": 3, "disagree": 0}, "mean_difference": 0.0267, "mean_absolute_difference_as_percent_of_the_mean_size": 0.5, "mean_absolute_difference_in_changes_between_members_as_percent_of_their_mean_size": 10.6}}}, {"quantity": "the threshold at 0 K of dissociative attachment, with the electron on what remains, in eV", "methods_and_checks": ["A threshold is the least energy that an electron has to bring for the parts at rest, with no barrier or resonance calculated, and a negative one means that the step gives out energy. Single points in PySCF, in a triple-zeta basis with diffuse functions (quadruple zeta for CCSD(T)), on ωB97X-D3(BJ) structures, with a shared spin–orbit shift and, unless the value is vertical, zero-point energy. A member may never have been made. Each ion has the lowest form that any start reached. Other isomers weren't searched for, and may lie lower. Thresholds of attachment aren't checked against measurements."], "members": [{"member": "e⁻ + SnCl(OMe) → Sn(OMe)⁻ + Cl", "ωB97M-V": 3.29, "PBE0-D3(BJ)": 3.17, "r²SCAN-D4": 3.15, "B2GP-PLYP-D3(BJ)": 3.29, "CCSD(T)": 3.2}, {"member": "e⁻ + SnCl2(OMe) → SnCl(OMe)⁻ + Cl", "ωB97M-V": 0.71, "PBE0-D3(BJ)": 0.76, "r²SCAN-D4": 0.84, "B2GP-PLYP-D3(BJ)": 0.65, "CCSD(T)": 0.64}, {"member": "e⁻ + SnCl3(OMe) → SnCl2(OMe)⁻ + Cl", "ωB97M-V": -0.24, "PBE0-D3(BJ)": -0.19, "r²SCAN-D4": -0.18, "B2GP-PLYP-D3(BJ)": -0.31, "CCSD(T)": -0.23}], "agreement": {"margin": 0.05, "all methods": {"on_each_member's_sign": {"agree": 3, "disagree": 0}, "on_each_pair's_order": {"agree": 3, "disagree": 0}}, "PBE0-D3(BJ) against ωB97M-V": {"on_each_member's_sign": {"agree": 3, "disagree": 0}, "on_each_pair's_order": {"agree": 3, "disagree": 0}, "mean_difference": -0.00667, "mean_absolute_difference_as_percent_of_the_mean_size": 5.2, "mean_absolute_difference_in_changes_between_members_as_percent_of_their_mean_size": 4.8}, "r²SCAN-D4 against ωB97M-V": {"on_each_member's_sign": {"agree": 3, "disagree": 0}, "on_each_pair's_order": {"agree": 3, "disagree": 0}, "mean_difference": 0.0167, "mean_absolute_difference_as_percent_of_the_mean_size": 7.8, "mean_absolute_difference_in_changes_between_members_as_percent_of_their_mean_size": 7.6}, "B2GP-PLYP-D3(BJ) against ωB97M-V": {"on_each_member's_sign": {"agree": 3, "disagree": 0}, "on_each_pair's_order": {"agree": 3, "disagree": 0}, "mean_difference": -0.0433, "mean_absolute_difference_as_percent_of_the_mean_size": 3.1, "mean_absolute_difference_in_changes_between_members_as_percent_of_their_mean_size": 2.0}, "CCSD(T) against ωB97M-V": {"on_each_member's_sign": {"agree": 3, "disagree": 0}, "on_each_pair's_order": {"agree": 3, "disagree": 0}, "mean_difference": -0.05, "mean_absolute_difference_as_percent_of_the_mean_size": 4.0, "mean_absolute_difference_in_changes_between_members_as_percent_of_their_mean_size": 2.8}}}]}